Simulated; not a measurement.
{"material": "amorphous SiO₂/largely crystalline HfO₂ with an oxide layer of Tc, at 10.9×10¹⁴ cations/cm²", "family": "thinner and thicker dipole layers between amorphous silica and largely crystalline hafnia", "design": {"dopant": "Tc", "codopant": null, "share": 50, "cations": 12}, "added_cations_1e14_per_cm2": {"Tc": 10.88}, "method": "Learned potentials made this structure. NEP89 quenched the two films, and PET-MAD relaxed them, and then, with every mass set to 25 u, melted the middle of the stack at 5000 K, held it at 3200 K for 4.5 ps, cooled it to 1400 K in 9 ps and then to 100 K, and relaxed it. r²SCAN at 500 eV (PAW, Γ point, dipole correction) then relaxed it for up to 12 steps, towards 0.12 eV/Å. Atoms tagged 0 stayed where the potentials put them, and those tagged 2 moved as one body. The undoped stacks' and crystalline oxides' values were calculated beforehand in the DFT code, with the same PAW files. A threshold shift is the vacuum step of a blank, which is the same stack with a layer of HfO₂, less this stack's. In trials with Tc alone, at eight cations a cell, no chain of bonds joined the silica to the hafnia in 8 of 11 cells. The shift of such a cell is that of two separate faces with the oxide between them, and not of a bonded gate stack. The blank's layer has as many cations as this one. What HSE06 adds to the blank is taken from a blank with eight. No cell was tested for whether bonds still join the silica to the hafnia.", "check_against_measurements": "At this dose the method failed its check. With La, Al and Y, mean shifts from the blank were 0.37 V off, where predicting no shift gives 0.29, though the three came out in the measured order. From the stack with no layer, which wasn't the check's zero, they were 0.20 V off. The measured values were interpolated or scaled from other doses, and the other elements and quantities are unchecked at this one. No measured shift was compared for Tc.", "limits": "There is no silicon channel, gate metal or fixed charge, and the layer was put at the interface by hand. The potentials have no explicit long-range electrostatics. PET-MAD's energies favour large dipoles more than r²SCAN's do, so it probably exaggerates differences between layers. The slab's free faces can set its gap. The melt's height is fixed by an assumed volume for each oxide, which the added thickness mostly repeats.", "note": "This is one small glass. Its step scatters from glass to glass by 0.6 to 1.2 V, depending on the layer, so only the mean of many is a prediction. A state's shares are as the DFT code divides it among the atoms, and another division would give other shares.", "zero_of_the_shifts": "The blank only adds HfO₂ to HfO₂, which should shift nothing, yet its vacuum step lies 0.41 ± 0.05 V from that of the stack with no layer, for an unknown cause. So the zero of these shifts is unsure by about that much, and those from the blank were mostly more negative than the measured ones.", "left_out_of_the_mean_because": "the gap was under 0.2 eV", "r2SCAN": {"vacuum_step_hafnia_less_silica_eV": -0.725, "slab_gap_eV": 0.01, "highest_filled_state_shares": {"O": 0.41, "Si": 0.0, "Hf": 0.03, "Tc": 0.56}, "lowest_empty_state_shares": {"O": 0.46, "Si": 0.01, "Hf": 0.0, "Tc": 0.53}, "threshold_shift_V": -1.32, "largest_force_left_eV_per_angstrom": 0.747, "dopants": {"Tc": {"effective_coordination_number": 3.99, "oxygen_bond_angstrom": 1.732, "share_of_its_oxygens_on_Si": 0.08, "share_of_its_oxygens_on_Hf": 0.37}}, "Si_O_Si_bridges": 45, "oxygens_on_one_Si": 6, "O_O_bonds": 1}, "structure_from_the_learned_potentials": {"cell_angstrom": [10.5, 10.5, 35.0], "elements": "O O O O Si O O Si O O O Si O O Si O O Si O O O O O O O O O O Si O Si O Si O O Si O Si O O O O Si O Si O O Si O O Si Si Si O O Si O O O O O Si Si O Si Si O Si Si Si O O O O O O O O O O Hf Hf Hf Hf Hf O Hf O O Hf Hf O O O O O O O O Hf O O O Hf Hf O Hf O O Hf Hf O Hf O O Hf O O O O O O Hf O O Hf Hf Hf O O Hf Hf Hf O Hf O O O O O O O O O Tc O O O Tc Tc O O Tc O O O O O O O Tc Tc O O O O O O O O Tc O O O Tc Tc O O O O O O O O Tc O O Tc O O O O O O O O O Tc", "tags": "010000101011000010001100101101100111011101101010101010001111111000110110212121212221211122121222221122121221111222212111122112112111222211111221111111111111111111111111111111111111111111111111111111", "positions_angstrom": [[1.927, 1.31, 7.513], [7.935, 9.91, 13.365], [3.949, 4.829, 5.742], [0.362, 1.265, 5.392], [1.901, 1.433, 5.88], [4.692, 8.739, 5.258], [7.873, 5.533, 11.985], [2.369, 4.428, 5.872], [6.827, 7.928, 22.755], [0.579, 6.617, 7.315], [0.968, 9.187, 11.904], [6.259, 5.43, 11.503], [9.398, 4.539, 7.093], [5.057, 4.369, 7.942], [8.849, 8.543, 5.937], [2.846, 0.21, 5.365], [10.259, 9.246, 15.206], [0.757, 1.27, 8.629], [10.086, 7.746, 5.216], [2.122, 8.178, 5.736], [7.806, 0.092, 15.93], [0.013, 6.749, 11.889], [7.41, 8.107, 5.304], [7.438, 3.297, 8.318], [5.153, 2.84, 9.842], [5.612, 6.641, 6.551], [4.656, 7.979, 9.486], [2.788, 7.345, 11.425], [5.364, 5.053, 6.511], [0.736, 5.155, 9.387], [4.213, 3.137, 11.145], [6.166, 9.104, 7.376], [8.04, 3.655, 6.841], [2.639, 3.697, 10.91], [8.973, 6.352, 9.742], [8.924, 7.863, 9.105], [9.86, 1.13, 7.825], [7.087, 9.791, 14.713], [4.188, 1.552, 11.664], [0.642, 2.607, 9.529], [2.357, 2.89, 5.318], [7.673, 8.517, 11.182], [9.384, 5.716, 11.25], [6.804, 4.389, 6.03], [1.031, 3.9, 10.392], [1.598, 4.3, 7.327], [4.535, 9.374, 11.699], [5.981, 8.136, 6.068], [6.636, 0.526, 11.423], [1.528, 5.65, 5.117], [5.063, 0.285, 11.03], [9.491, 1.085, 6.237], [6.094, 3.861, 9.031], [8.904, 10.156, 5.786], [3.611, 9.394, 7.564], [0.962, 7.053, 5.798], [5.18, 4.211, 11.99], [10.219, 8.589, 9.689], [7.565, 8.655, 9.704], [1.1, 0.171, 9.747], [6.47, 5.134, 9.932], [7.889, 10.074, 11.753], [4.33, 7.853, 11.085], [8.875, 8.168, 7.511], [4.966, 9.235, 8.454], [0.256, 5.11, 7.831], [5.401, 6.799, 11.742], [1.361, 7.636, 12.19], [3.306, 9.262, 5.964], [0.132, 9.789, 10.67], [5.056, 0.053, 9.416], [8.444, 2.309, 6.017], [2.566, 6.465, 29.821], [9.631, 5.48, 26.084], [2.562, 1.216, 29.824], [1.502, 7.703, 16.666], [6.064, 8.905, 29.88], [7.883, 0.192, 23.939], [4.311, 1.256, 27.87], [0.236, 0.101, 21.427], [9.564, 5.094, 28.35], [4.314, 2.509, 29.454], [0.815, 7.758, 29.451], [6.28, 9.197, 24.542], [7.813, 7.758, 29.451], [2.868, 9.785, 20.408], [9.605, 3.965, 24.44], [2.369, 2.064, 20.646], [7.813, 1.258, 27.869], [0.814, 2.508, 29.452], [7.804, 1.358, 25.766], [2.565, 8.906, 29.883], [2.098, 8.901, 22.765], [0.816, 3.979, 28.063], [0.81, 1.257, 27.868], [2.564, 3.657, 29.881], [9.563, 6.462, 29.822], [7.811, 6.508, 27.867], [2.637, 7.85, 26.194], [2.276, 9.288, 24.783], [6.062, 6.465, 29.821], [9.564, 3.654, 29.875], [5.931, 3.888, 18.669], [2.566, 10.344, 28.355], [9.629, 9.513, 24.245], [6.064, 1.216, 29.824], [6.064, 5.094, 28.351], [7.662, 5.132, 24.31], [0.909, 3.23, 24.753], [1.098, 6.413, 25.66], [6.638, 1.448, 22.571], [7.814, 9.231, 28.064], [6.064, 10.345, 28.354], [9.565, 8.902, 29.875], [6.065, 3.656, 29.878], [0.721, 1.53, 25.774], [4.312, 6.506, 27.865], [0.604, 7.935, 20.495], [4.237, 8.792, 24.263], [2.354, 0.279, 26.139], [8.198, 8.274, 25.024], [4.314, 3.979, 28.064], [4.314, 7.756, 29.452], [6.104, 2.765, 25.934], [0.656, 10.1, 18.829], [7.814, 2.509, 29.452], [3.458, 5.579, 22.556], [7.683, 6.536, 25.811], [4.314, 9.229, 28.065], [2.632, 5.227, 26.31], [3.957, 9.128, 22.122], [4.147, 6.566, 25.7], [9.566, 10.344, 28.352], [0.818, 9.23, 28.065], [2.564, 5.094, 28.351], [7.814, 3.981, 28.063], [0.664, 0.298, 24.19], [0.457, 8.279, 25.122], [9.347, 2.67, 25.981], [9.487, 0.116, 26.142], [9.818, 8.226, 22.666], [9.564, 1.212, 29.824], [0.813, 6.505, 27.867], [6.304, 10.467, 26.093], [1.94, 3.253, 14.397], [6.049, 2.283, 16.155], [2.285, 4.764, 13.742], [8.653, 2.64, 17.068], [3.474, 2.23, 21.886], [4.378, 4.438, 19.034], [8.15, 8.387, 20.346], [6.748, 7.028, 17.665], [0.067, 6.717, 22.069], [4.03, 4.372, 20.824], [7.715, 2.697, 24.004], [6.918, 1.069, 18.494], [1.002, 3.426, 15.778], [10.391, 2.406, 19.709], [10.472, 5.867, 23.726], [5.49, 8.978, 20.446], [5.817, 7.296, 16.297], [9.197, 2.798, 20.803], [3.289, 3.422, 18.242], [1.601, 5.92, 21.658], [5.929, 7.62, 25.772], [4.279, 7.2, 21.877], [3.967, 0.556, 16.919], [9.314, 0.102, 11.198], [9.819, 3.402, 22.342], [4.871, 5.227, 24.093], [7.367, 1.578, 16.962], [5.602, 0.009, 14.54], [5.426, 2.934, 23.27], [2.872, 3.538, 22.882], [0.554, 7.762, 15.282], [6.182, 3.934, 24.655], [2.818, 10.202, 14.648], [5.292, 5.848, 15.624], [10.238, 4.283, 11.386], [6.861, 8.234, 15.059], [6.041, 5.238, 26.233], [6.476, 6.252, 20.457], [1.64, 7.533, 13.797], [9.364, 5.958, 21.226], [1.107, 9.617, 20.363], [9.896, 6.545, 15.33], [5.069, 1.818, 21.158], [6.696, 7.836, 20.992], [5.609, 10.313, 22.854], [4.162, 6.004, 18.434], [1.099, 2.331, 13.264], [8.101, 1.432, 21.17], [4.524, 8.326, 16.63], [8.238, 3.959, 20.09], [3.236, 0.847, 22.885], [3.548, 2.337, 14.775], [2.578, 6.402, 24.143], [4.035, 0.66, 15.265]]}, "structure_after_r2SCAN": {"cell_angstrom": [10.5, 10.5, 35.0], "elements": "O O O O Si O O Si O O O Si O O Si O O Si O O O O O O O O O O Si O Si O Si O O Si O Si O O O O Si O Si O O Si O O Si Si Si O O Si O O O O O Si Si O Si Si O Si Si Si O O O O O O O O O O Hf Hf Hf Hf Hf O Hf O O Hf Hf O O O O O O O O Hf O O O Hf Hf O Hf O O Hf Hf O Hf O O Hf O O O O O O Hf O O Hf Hf Hf O O Hf Hf Hf O Hf O O O O O O O O O Tc O O O Tc Tc O O Tc O O O O O O O Tc Tc O O O O O O O O Tc O O O Tc Tc O O O O O O O O Tc O O Tc O O O O O O O O O Tc", "tags": "010000101011000010001100101101100111011101101010101010001111111000110110212121212221211122121222221122121221111222212111122112112111222211111221111111111111111111111111111111111111111111111111111111", "positions_angstrom": [[1.927, 1.31, 7.513], [8.063, 9.707, 13.334], [3.949, 4.829, 5.742], [0.362, 1.265, 5.392], [1.901, 1.433, 5.88], [4.692, 8.739, 5.258], [7.868, 5.499, 11.966], [2.369, 4.428, 5.872], [7.353, 7.22, 22.658], [0.579, 6.617, 7.315], [0.985, 9.114, 11.897], [6.252, 5.407, 11.491], [9.398, 4.539, 7.093], [5.057, 4.369, 7.942], [8.849, 8.543, 5.937], [2.846, 0.21, 5.365], [10.456, 8.443, 15.604], [0.757, 1.27, 8.629], [10.086, 7.746, 5.216], [2.122, 8.178, 5.736], [8.168, 0.084, 15.816], [-0.014, 6.725, 11.843], [7.41, 8.107, 5.304], [7.438, 3.297, 8.318], [5.148, 2.832, 9.836], [5.612, 6.641, 6.551], [4.683, 7.958, 9.454], [2.778, 7.298, 11.299], [5.364, 5.053, 6.511], [0.753, 5.148, 9.383], [4.218, 3.11, 11.153], [6.166, 9.104, 7.376], [8.04, 3.655, 6.841], [2.636, 3.673, 10.926], [8.97, 6.32, 9.709], [8.936, 7.842, 9.097], [9.86, 1.13, 7.825], [7.369, 9.622, 14.772], [4.216, 1.529, 11.658], [0.647, 2.605, 9.52], [2.357, 2.89, 5.318], [7.701, 8.443, 11.145], [9.371, 5.681, 11.224], [6.804, 4.389, 6.03], [1.044, 3.89, 10.389], [1.598, 4.3, 7.327], [4.503, 9.332, 11.679], [5.981, 8.136, 6.068], [6.648, 0.432, 11.48], [1.528, 5.65, 5.117], [5.073, 0.244, 11.058], [9.491, 1.085, 6.237], [6.088, 3.852, 9.03], [8.904, 10.156, 5.786], [3.611, 9.394, 7.564], [0.962, 7.053, 5.798], [5.193, 4.189, 11.979], [10.244, 8.55, 9.677], [7.585, 8.645, 9.677], [1.095, 0.159, 9.74], [6.463, 5.129, 9.919], [7.918, 9.983, 11.754], [4.325, 7.822, 11.043], [8.875, 8.168, 7.511], [4.966, 9.235, 8.454], [0.256, 5.11, 7.831], [5.391, 6.775, 11.718], [1.375, 7.553, 12.12], [3.306, 9.262, 5.964], [0.155, 9.748, 10.668], [5.072, 0.036, 9.435], [8.444, 2.309, 6.017], [3.029, 5.527, 29.765], [10.098, 4.573, 25.998], [3.025, 0.278, 29.768], [1.886, 6.704, 16.536], [6.526, 7.968, 29.824], [8.33, -0.669, 23.902], [4.774, 0.318, 27.814], [0.817, -0.678, 21.095], [10.027, 4.156, 28.294], [4.777, 1.571, 29.398], [1.278, 6.82, 29.396], [6.707, 8.354, 24.459], [8.276, 6.82, 29.395], [3.313, 8.774, 20.17], [10.106, 3.066, 24.4], [3.228, 1.432, 19.9], [8.276, 0.32, 27.813], [1.277, 1.57, 29.396], [8.247, 0.465, 25.736], [3.027, 7.968, 29.827], [2.564, 8.097, 22.708], [1.278, 3.042, 28.008], [1.273, 0.319, 27.812], [3.027, 2.719, 29.825], [10.026, 5.524, 29.766], [8.274, 5.57, 27.811], [3.125, 6.908, 26.115], [2.738, 8.377, 24.735], [6.525, 5.527, 29.766], [10.027, 2.716, 29.819], [6.546, 3.681, 18.344], [3.029, 9.406, 28.299], [10.081, 8.632, 24.231], [6.526, 0.278, 29.768], [6.527, 4.156, 28.295], [8.139, 4.27, 24.236], [1.396, 2.344, 24.677], [1.569, 5.512, 25.607], [7.117, 0.626, 22.523], [8.276, 8.293, 28.008], [6.527, 9.407, 28.298], [10.027, 7.964, 29.819], [6.527, 2.718, 29.822], [1.201, 0.625, 25.715], [4.775, 5.568, 27.809], [1.001, 7.082, 20.352], [4.681, 8.086, 24.163], [2.814, -0.641, 26.082], [8.642, 7.39, 24.988], [4.776, 3.041, 28.008], [4.776, 6.818, 29.396], [6.711, 1.916, 25.932], [1.149, 9.128, 18.49], [8.277, 1.571, 29.396], [3.987, 4.798, 22.44], [8.116, 5.669, 25.753], [4.777, 8.291, 28.009], [3.081, 4.28, 26.24], [4.372, 8.36, 22.021], [4.598, 5.568, 25.644], [10.028, 9.406, 28.296], [1.281, 8.292, 28.009], [3.027, 4.156, 28.296], [8.276, 3.043, 28.007], [1.12, -0.586, 24.124], [0.907, 7.358, 25.056], [9.832, 1.748, 25.896], [9.966, -0.798, 26.094], [10.315, 7.377, 22.587], [10.027, 0.274, 29.768], [1.276, 5.567, 27.811], [6.777, 9.551, 26.055], [2.222, 2.312, 14.655], [6.163, 1.955, 16.284], [2.707, 3.858, 14.209], [8.803, 2.758, 16.752], [4.071, 1.525, 21.327], [5.011, 4.226, 18.798], [8.7, 7.814, 20.304], [7.33, 7.0, 17.861], [0.546, 5.868, 22.006], [4.676, 3.862, 20.544], [8.198, 1.851, 23.923], [7.594, 0.954, 18.47], [1.225, 2.38, 16.002], [10.756, 1.713, 19.593], [10.964, 5.001, 23.622], [5.998, 8.3, 20.394], [6.422, 7.143, 16.465], [9.61, 1.961, 20.78], [3.892, 3.375, 17.878], [2.098, 5.175, 21.548], [6.343, 6.696, 25.594], [4.778, 6.442, 21.824], [4.149, 0.075, 17.412], [9.322, 0.046, 11.177], [10.317, 2.548, 22.284], [5.344, 4.354, 23.976], [7.681, 1.526, 16.888], [5.802, -0.468, 14.729], [5.82, 2.026, 23.348], [3.34, 2.742, 22.351], [0.834, 7.048, 15.273], [6.695, 3.066, 24.569], [2.939, 9.187, 15.268], [6.019, 5.661, 15.807], [10.24, 4.256, 11.37], [7.463, 8.048, 15.252], [6.476, 4.314, 26.154], [7.06, 5.618, 20.335], [1.754, 7.247, 13.678], [9.861, 5.109, 21.133], [1.561, 8.722, 20.059], [10.254, 5.772, 15.101], [5.805, 1.273, 20.968], [7.253, 7.197, 20.893], [6.04, 9.56, 22.782], [4.836, 5.878, 18.425], [1.367, 1.632, 13.377], [8.656, 0.511, 21.182], [5.104, 8.257, 16.598], [8.526, 3.103, 20.243], [3.709, 0.078, 22.17], [3.715, 1.264, 14.988], [3.061, 5.52, 24.06], [4.214, -0.354, 15.794]]}, "run_times": ["melt and quench of 2 cells with the learned potential PET-MAD, 64 runs (198 atoms): 2,517 to 8,341 s each on 4 vCPUs (AMD EPYC, Intel Xeon).", "r²SCAN relaxation, 91 runs (198 atoms): 390 to 1,770 s each on 16 vCPUs (AMD EPYC, Intel Xeon).", "HSE06 single point (198 atoms): 1,706 s on 16 vCPUs (AMD EPYC).", "r²SCAN relaxation, 2 runs (198 atoms): 1,779 to 1,845 s each on 16 vCPUs (AMD EPYC, Intel Xeon)."]}